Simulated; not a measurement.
{"formula": "ZrRh2Ag", "space_group": "P4/mmm", "property": "Bader charges", "method": {"name": "r²SCAN, with Bader's analysis of the density", "program": "our DFT code", "known_error": "In our tests on over 100 crystals, our DFT code's and VASP's mean charges of an element differed by 0.01 e in the median, and by about 0.3 e at most, in perchlorates, where our DFT code's match a calculation with all the electrons."}, "notes": ["A Bader charge is not an oxidation state: in a salt it's usually smaller, and in an alloy it also counts how the atoms share the space.", "Our own script averages the atoms' charges, and gives any maximum of the density on a bond between two like atoms of a non-metal or metalloid to those atoms.", "Electrons between the atoms, as in an electride, count as an atom's unless the density has a maximum there."], "structure": {"cell": {"a": 4.133, "c": 3.737}, "sites": [["Zr", "1a", 0, 0, 0], ["Rh", "2e", 0, 0.5, 0.5], ["Ag", "1c", 0.5, 0.5, 0]], "relaxed_in": "r²SCAN", "starting_structure": "a calculated one from the Alexandria database"}, "values": {"mean_charges_e": {"Zr": 1.73, "Rh": -0.72, "Ag": -0.29}, "mean_basin_volumes_Å3": {"Zr": 12.5, "Rh": 17.7, "Ag": 16.0}}, "ground_state": {"method": "r²SCAN", "program": "our DFT code", "energy_above_hull_meV_per_atom": 84, "magnetic_order": "none"}, "run_times": {"this_property": ["Our DFT code, r²SCAN single point with Bader charges (4 atoms, 3,380 k-points): 19 s on 4 vCPUs (AMD EPYC)."]}}